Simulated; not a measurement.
{"formula": "Ba3SrSi8O8N8", "space_group": "P1", "property": "effective masses", "method": {"name": "r²SCAN without spin–orbit coupling or phonons, as the bare bands' conductivity masses, averaged over each edge's carriers at 300 K", "program": "The DFT code and BoltzTraP2 26.3.1", "known_error": "We have no test on bands as narrow as its holes', whose masses depend strongly on the functional, and whose real carriers often hop as small polarons, while in our tests the electrons' masses of 12 semiconductors were 8% off HSE06's."}, "notes": ["A carrier's mass is the harmonic mean over directions.", "The distance to the next band is the least at one k-point, among the states within 0.1 eV of the edge.", "Values are capped at 50 mₑ. A heavier mass is only rough, and the interpolation's noise can make it far too light.", "The remaining notes are on the crystal's structure and ground state.", "The gap in r²SCAN is typically 20 to 30% too narrow, by our tests."], "structure": {"cell": {"a": 4.805, "b": 5.502, "c": 14.326, "alpha": 88.92, "beta": 89.24, "gamma": 90.03}, "sites": [["Ba", "1a", 0, 0, 0], ["Ba", "1a", 0.0043, 0.5052, 0.4449], ["Ba", "1a", 0.5022, 0.9864, 0.4973], ["Sr", "1a", 0.4815, 0.4734, 0.9388], ["Si", "1a", 0.4417, 0.9837, 0.7758], ["Si", "1a", 0.4461, 0.4908, 0.672], ["Si", "1a", 0.4679, 0.2013, 0.1717], ["Si", "1a", 0.4668, 0.6947, 0.2652], ["Si", "1a", 0.9642, 0.9992, 0.2714], ["Si", "1a", 0.9709, 0.5023, 0.1678], ["Si", "1a", 0.9436, 0.2961, 0.7708], ["Si", "1a", 0.9473, 0.7995, 0.6767], ["O", "1a", 0.0059, 0.0434, 0.3813], ["O", "1a", -0.0123, 0.3685, 0.878], ["O", "1a", 0, 0.8746, 0.5687], ["O", "1a", 0.0348, 0.5503, 0.0585], ["O", "1a", 0.508, 0.1465, 0.0623], ["O", "1a", 0.508, 0.6224, 0.3739], ["O", "1a", 0.4889, 0.913, 0.8842], ["O", "1a", 0.5048, 0.4409, 0.563], ["N", "1a", 0.1136, 0.7202, 0.2409], ["N", "1a", 0.0909, 0.0127, 0.7499], ["N", "1a", 0.1162, 0.2221, 0.1998], ["N", "1a", 0.0933, 0.5143, 0.6971], ["N", "1a", 0.5877, 0.2713, 0.7485], ["N", "1a", 0.5914, 0.7731, 0.7002], ["N", "1a", 0.6164, 0.9776, 0.242], ["N", "1a", 0.619, 0.4806, 0.1941]], "relaxed_in": "r²SCAN", "starting_structure": "a calculated one from the Materials Project"}, "values": {"electron_mass_mₑ": 1.2, "electron_masses_by_direction_mₑ": {"along b": 0.62, "along a": 1.0, "along c": "over 50"}, "electron_density_of_states_mass_mₑ": 1.7, "effective_density_of_conduction_states_at_300_K_per_cm3": 5.5e+19, "conduction_bottom_at": "Γ", "distance_to_the_next_conduction_band_eV": 0.57, "hole_mass_mₑ": 3.6, "hole_masses_by_direction_mₑ": {"at 5° from b": 1.9, "at 5° from a": 3.1, "along c": "over 50"}, "hole_density_of_states_mass_mₑ": 3.4, "effective_density_of_valence_states_at_300_K_per_cm3": 1.6e+20, "valence_top_at": "Γ", "distance_to_the_next_valence_band_eV": 0.14}, "ground_state": {"method": "r²SCAN", "program": "dft", "energy_above_hull_meV_per_atom": 3, "magnetic_order": "none"}, "notes_on_the_results": {"notes": ["Electrons, whose edge lies at Γ: 0.62 mₑ along b, 1.04 along a and 570 along c, with a harmonic mean of 1.16. Their density-of-states mass, with all bands and valleys, is 1.69 mₑ. At the edge's own wavevector, the next band lies 0.57 eV higher. Among the states within 0.1 eV of the edge, that vertical distance is no smaller.", "Holes, whose edge lies at Γ: 1.92 mₑ at 5° from b, 3.12 at 5° from a and 590 along c, with a harmonic mean of 3.56. Their density-of-states mass, with all bands and valleys, is 3.43 mₑ. At the edge's own wavevector, the next band lies 0.17 eV lower. Among the states within 0.1 eV of the edge, that vertical distance falls to about 0.14 eV."]}, "run_times": {"this_property": ["r²SCAN single point with band energies, 5 runs (28 atoms, 24 k-points): from 28 s (bands at 76 k-points) to 88 s (bands at 320 k-points) on 16 vCPUs (AMD EPYC), summing to 5.7 min.", "BoltzTraP2, band interpolation and Boltzmann transport (28 atoms, 5 bands, 596 irreducible k-points): 6 s on 4 vCPUs (AMD EPYC).", "Together these used 92 vCPU-minutes."]}}